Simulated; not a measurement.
{"formula": "Gd2WO6", "space_group": "P2/c", "property": "Mössbauer parameters", "of": {"nucleus": "155Gd"}, "method": {"name": "r²SCAN", "program": "dft", "known_error": "In our tests its isomer shifts missed 17 measured ones by 0.02 mm/s on average, of a range of 0.7."}, "notes": ["The parameters are for atoms at rest. Velocities are for the γ ray of 86.5 keV. The coupling is eQVzz, for the ground level's tabulated quadrupole moment Q of +1270 mb (Stone, IAEA, INDC(NDS)-0833, 2021). A site's number counts its element's sites in the structure's order.", "The isomer shift is against a source in SmPd₃, from the density at the nucleus by a straight line that is fitted to the measured shifts of 17 sites. Thirteen of those sites are in closely related silicides, and none is in an oxide. In our tests on three metals, Vzz was 0.4 to 1.6 times the measured one.", "Spin–orbit coupling is left out, which can move the gradients at and beside Gd and W. In our tests it moved some heavy elements' by next to nothing, and Bi's in Bi₂Se₃ by over half.", "The gradients are those of the magnetic state, whose order, uneven filling of the orbitals or slight distortion can give a site a gradient or an asymmetry that the structure's symmetry forbids.", "Where the asymmetry is near 1, the signs and Vzz's axis say little.", "The remaining notes are on the crystal's structure and ground state.", "In a wide-gap oxide of Ti, V, Nb, Ta, Mo or W, the gap in r²SCAN is typically 0 to 15% below the measured edge of absorption, by our tests.", "r²SCAN can choose the wrong magnetic order, or give one to a crystal that really has none."], "caution": "The crystal's structure or ground state is in some doubt; see the notes after the results.", "values": {"sites": {"Gd1": {"isomer_shift_mm_per_s": 0.6, "quadrupole_coupling_mm_per_s": 3.37, "Vzz_1e21_V_per_m2": 7.65, "asymmetry": 0.99}, "Gd2": {"isomer_shift_mm_per_s": 0.53, "quadrupole_coupling_mm_per_s": 6.53, "Vzz_1e21_V_per_m2": 14.8, "asymmetry": 0.7, "Vzz_axis": "at 48° to its shortest bond (to O)"}, "Gd3": {"isomer_shift_mm_per_s": 0.53, "quadrupole_coupling_mm_per_s": -3.75, "Vzz_1e21_V_per_m2": -8.52, "asymmetry": 0.92, "Vzz_axis": "at 27° to its shortest bond (to O)"}}, "mean_isomer_shift_mm_per_s": 0.55}, "structure": {"cell": {"a": 7.702, "b": 5.405, "c": 11.492, "beta": 104.12}, "sites": [["Gd", "2e", 0, 0.1825, 0.25], ["Gd", "2f", 0.5, 0.2363, 0.25], ["Gd", "4g", 0.2991, 0.3085, 0.9229], ["W", "4g", 0.2208, 0.248, 0.6128], ["O", "4g", 0.0069, 0.1414, 0.889], ["O", "4g", 0.1362, 0.3483, 0.4544], ["O", "4g", 0.2092, 0.4909, 0.2266], ["O", "4g", 0.2826, 0.0378, 0.7691], ["O", "4g", 0.3527, 0.0142, 0.0703], ["O", "4g", 0.4354, 0.4624, 0.6038]], "relaxed_in": "r²SCAN", "starting_structure": "a guess, made by putting other elements into another crystal's structure, and relaxing or resizing it with learned potentials"}, "ground_state": {"method": "r²SCAN", "program": "dft", "energy_above_hull_meV_per_atom": 0, "magnetic_order": "antiferromagnetic", "kind_of_order_is_decided_in_this_method": false}, "notes_on_the_results": {"notes": ["At Gd1 the asymmetry is so near 1 that the quadrupole coupling and Vzz have no sign.", "No hyperfine field is given, since in our tests at Eu and Gd its contact part was 3 to 8 times the whole measured field.", "The remaining notes are on the crystal's structure and ground state.", "The magnetic order is undecided, since the lowest states are too close to rank with confidence."]}, "run_times": {"this_property": ["r²SCAN single point with electric field gradients (36 atoms, 105 k-points, spin-polarised): 3.4 min on 16 vCPUs (AMD EPYC)."]}}